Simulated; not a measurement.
{"series": "Knocking Si, kicked with any ligands of its own, off Si, along the normal", "what_changes": "the face and its ending, and with them the slab", "about": "These values are gathered from the members' own records, and the series may have further members that aren't given here. A pair of members is compared in the methods that have both. The methods disagree on it if two put it in opposite orders, each by more than any stated margin, and it's otherwise too close to tell if one is within that margin. Signs are counted likewise. A percentage is null where the mean size is within the margin. Agreement between methods doesn't show that they're right.", "quantities": [{"quantity": "the least kick that takes it off, in eV", "methods_and_checks": ["Molecular dynamics in r²SCAN in VASP, on few k-points, with each threshold found to within 3%. Where surfaces are compared, each has one site, chosen for its few bonds to the host, and beside a foreign atom if any is. It needn't be the easiest site. A group's atoms all get the same velocity, and the threshold for a recoil of just one of them could be quite different. A sample was searched again in other functionals. Three thresholds in r²SCAN were checked against electron-beam damage. A threshold's largest part is the energy to free an atom, which was checked by 24 elements' cohesive energies, without zero-point or spin–orbit terms. In r²SCAN those are a mean of 0.36 eV (6%) off, and the differences between elements 0.51 eV (25%), of which 94% have the right sign. The three thresholds meet the marks that were set beforehand, but those differences miss theirs, of 20%, so a comparison between elemental solids is rough."], "members": [{"member": "Si(100)-(2×1), with one Br on each dimer atom: SiBr from atom 48, with 3 bonds to Si", "note": "A weaker kick tears the group apart, so this doesn't show how strongly its leading atom is held. Its own record lists doubts.", "r²SCAN": 16.9}, {"member": "Si(100)-(2×1), with one Cl on each dimer atom: SiCl from atom 48, with 3 bonds to Si", "r²SCAN": 9.28}, {"member": "Si(100)-(2×1), with one F on each dimer atom: SiF from atom 48, with 3 bonds to Si", "r²SCAN": 8.19}, {"member": "Si(100)-(2×1), with one H on each dimer atom: SiH from atom 48, with 3 bonds to Si", "r²SCAN": 9.39}, {"member": "Si(100)-(2×1), with one NH₂ and one H on each dimer, and every NH₂ on the same side of the row: Si(NH₂) from atom 48, with 3 bonds to Si", "note": "After a weaker kick it comes back while moving fast sideways, and might then bounce off.", "r²SCAN": 8.28}, {"member": "Si(100)-(2×1), with one OH and one H on each dimer, and every OH on the same side of the row: Si(OH) from atom 48, with 3 bonds to Si", "note": "After a weaker kick it comes back while moving fast sideways, and might then bounce off.", "r²SCAN": 8.45}, {"member": "Si(110), with one H on each top Si atom: SiH from atom 48, with 3 bonds to Si", "r²SCAN": 10.3}, {"member": "Si(111), with one CH₃ on each top Si atom: Si(CH₃) from atom 45, with 3 bonds to Si", "r²SCAN": 8.56}, {"member": "Si(111), with one Cl on each top Si atom: SiCl from atom 45, with 3 bonds to Si", "r²SCAN": 8.37}, {"member": "Si(111), with one F on each top Si atom: SiF from atom 45, with 3 bonds to Si", "r²SCAN": 7.25}, {"member": "Si(111), with one H on each top Si atom: SiH from atom 45, with 3 bonds to Si", "r²SCAN": 8.51}, {"member": "Si(111), with one OH on each top Si atom: Si(OH) from atom 45, with 3 bonds to Si", "note": "Its own record lists doubts.", "r²SCAN": 7.53}, {"member": "bare Si(100), with buckled dimers (p(2×2)): Si from atom 49, with 3 bonds to Si", "note": "After a weaker kick it comes back while moving fast sideways, and might then bounce off.", "r²SCAN": 8.03}, {"member": "bare Si(111), with adatoms and rest atoms (2×2): Si from atom 61, with 3 bonds to Si", "r²SCAN": 7.44}]}, {"quantity": "the frozen removal energy, in eV", "methods_and_checks": ["In VASP, on few k-points. The energy to take the kicked atoms far away with every atom frozen, theirs and the slab's, as single points on the r²SCAN structure. The slab and the free atoms are each neutral, and each the lowest that a few starting spins led to. The other methods start from r²SCAN's electronic states, and only rVV10 has long-range dispersion. Nothing relaxes, so it's more than a desorption energy. It can't be measured."], "members": [{"member": "Si(100)-(2×1), with one Br on each dimer atom: SiBr from atom 48, with 3 bonds to Si", "note": "Its own record lists doubts.", "r²SCAN": 6.16, "r²SCAN+rVV10": 6.47, "PBEsol": 6.11, "RPBE": 5.21, "HSE06": 6.19}, {"member": "Si(100)-(2×1), with one Cl on each dimer atom: SiCl from atom 48, with 3 bonds to Si", "r²SCAN": 6.23, "r²SCAN+rVV10": 6.5, "PBEsol": 6.16, "RPBE": 5.38, "HSE06": 6.27}, {"member": "Si(100)-(2×1), with one F on each dimer atom: SiF from atom 48, with 3 bonds to Si", "r²SCAN": 6.23, "r²SCAN+rVV10": 6.41, "PBEsol": 6.13, "RPBE": 5.46, "HSE06": 6.29}, {"member": "Si(100)-(2×1), with one H on each dimer atom: SiH from atom 48, with 3 bonds to Si", "r²SCAN": 7.1, "r²SCAN+rVV10": 7.25, "PBEsol": 7.16, "RPBE": 6.42, "HSE06": 7.18}, {"member": "Si(100)-(2×1), with one NH₂ and one H on each dimer, and every NH₂ on the same side of the row: Si(NH₂) from atom 48, with 3 bonds to Si", "r²SCAN": 6.19, "r²SCAN+rVV10": 6.41, "PBEsol": 6.18, "RPBE": 5.42, "HSE06": 6.28}, {"member": "Si(100)-(2×1), with one OH and one H on each dimer, and every OH on the same side of the row: Si(OH) from atom 48, with 3 bonds to Si", "r²SCAN": 6.32, "r²SCAN+rVV10": 6.52, "PBEsol": 6.3, "RPBE": 5.57, "HSE06": 6.4}, {"member": "Si(110), with one H on each top Si atom: SiH from atom 48, with 3 bonds to Si", "r²SCAN": 7.3, "r²SCAN+rVV10": 7.47, "PBEsol": 7.33, "RPBE": 6.56, "HSE06": 7.37}, {"member": "Si(111), with one CH₃ on each top Si atom: Si(CH₃) from atom 45, with 3 bonds to Si", "r²SCAN": 6.65, "r²SCAN+rVV10": 6.95, "PBEsol": 6.49, "RPBE": 5.54, "HSE06": 6.71}, {"member": "Si(111), with one Cl on each top Si atom: SiCl from atom 45, with 3 bonds to Si", "r²SCAN": 6.14, "r²SCAN+rVV10": 6.44, "PBEsol": 5.94, "RPBE": 5.08, "HSE06": 6.22}, {"member": "Si(111), with one F on each top Si atom: SiF from atom 45, with 3 bonds to Si", "r²SCAN": 6.08, "r²SCAN+rVV10": 6.26, "PBEsol": 5.89, "RPBE": 5.19, "HSE06": 6.21}, {"member": "Si(111), with one H on each top Si atom: SiH from atom 45, with 3 bonds to Si", "r²SCAN": 6.95, "r²SCAN+rVV10": 7.11, "PBEsol": 6.85, "RPBE": 6.1, "HSE06": 7.1}, {"member": "Si(111), with one OH on each top Si atom: Si(OH) from atom 45, with 3 bonds to Si", "note": "Its own record lists doubts.", "r²SCAN": 6.11, "r²SCAN+rVV10": 6.33, "PBEsol": 5.91, "RPBE": 5.17, "HSE06": 6.24}, {"member": "bare Si(100), with buckled dimers (p(2×2)): Si from atom 49, with 3 bonds to Si", "r²SCAN": 6.34, "r²SCAN+rVV10": 6.47, "PBEsol": 6.44, "RPBE": 5.76, "HSE06": 6.47}, {"member": "bare Si(111), with adatoms and rest atoms (2×2): Si from atom 61, with 3 bonds to Si", "r²SCAN": 6.54, "r²SCAN+rVV10": 6.69, "PBEsol": 6.74, "RPBE": 5.97, "HSE06": 6.58}], "agreement": {"margin": 0.1, "all methods": {"on_each_member's_sign": {"agree": 14, "disagree": 0}, "on_each_pair's_order": {"agree": 55, "disagree": 3, "too_close_to_tell": 33}}, "r²SCAN+rVV10 against r²SCAN": {"on_each_member's_sign": {"agree": 14, "disagree": 0}, "on_each_pair's_order": {"agree": 64, "disagree": 0, "too_close_to_tell": 27}, "mean_difference": 0.21, "mean_absolute_difference_as_percent_of_the_mean_size": 3.3, "mean_absolute_difference_in_changes_between_members_as_percent_of_their_mean_size": 16.4}, "PBEsol against r²SCAN": {"on_each_member's_sign": {"agree": 14, "disagree": 0}, "on_each_pair's_order": {"agree": 70, "disagree": 1, "too_close_to_tell": 20}, "mean_difference": -0.0507, "mean_absolute_difference_as_percent_of_the_mean_size": 1.6, "mean_absolute_difference_in_changes_between_members_as_percent_of_their_mean_size": 32.3}, "RPBE against r²SCAN": {"on_each_member's_sign": {"agree": 14, "disagree": 0}, "on_each_pair's_order": {"agree": 68, "disagree": 2, "too_close_to_tell": 21}, "mean_difference": -0.822, "mean_absolute_difference_as_percent_of_the_mean_size": 12.7, "mean_absolute_difference_in_changes_between_members_as_percent_of_their_mean_size": 43.3}, "HSE06 against r²SCAN": {"on_each_member's_sign": {"agree": 14, "disagree": 0}, "on_each_pair's_order": {"agree": 66, "disagree": 0, "too_close_to_tell": 25}, "mean_difference": 0.0836, "mean_absolute_difference_as_percent_of_the_mean_size": 1.3, "mean_absolute_difference_in_changes_between_members_as_percent_of_their_mean_size": 10.2}}}]}